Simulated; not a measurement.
{"property": "how strain changes a hop's barrier", "host": "In0.5Ga0.5As ordered in (001) planes", "formula": "InGaAs2", "defect": "an interstitial Ge", "symbol": "Ge_i", "method": "Plane-wave PAW DFT, in a supercell of 256 sites with one k-point away from Γ, Gaussian smearing of 0.01 eV and no symmetry, at 0 K and without vibrations, dispersion or spin–orbit coupling. The starts are the lowest form and the highest saddle of the lowest path for long-range travel that a search with elastic bands had found in r²SCAN, without strain and with an older build. r²SCAN relaxed the atoms to 0.005 eV/Å without strain, and to 0.01 at each strain of the series. The saddle, to twice those forces, came from a minimum-mode search that tested its curvature and order once but not its ends, and was mostly followed by relaxations across that mode and our own Newton steps along it. HSE06 and PBEsol each moved the atoms again, without strain. Each method has its own lattice and elastic constants, and its cutoff's middle is 450 eV in r²SCAN, 390 eV in HSE06 and 390 eV in PBEsol. Each relaxed cell was searched for lower electronic states. A strained one starts from the unstrained structure and magnetic order, so another form may come lower under strain. Dipoles come from the stress less the perfect supercell's, averaged over the defect's own symmetry. Charged formation energies have Kumagai and Oba's correction, with r²SCAN's static permittivity and its slope in the strain. Their dipoles take the band edge's own slope, in place of the program's estimated offset. A barrier is a plain difference of energies.", "known_error": "This kind missed its check against measurements. The main methods missed five measured migration volumes, all small, by 93% of their mean size on average. Only one was in a host with a gap, germanium, where r²SCAN has the right sign but over twice the size. No saddle's anisotropy was checked. A migration volume can depend on the supercell's size, mostly in oxides and Ge. In r²SCAN a larger supercell changed 13 of 77 migration volumes by over 10% and 0.5 Å³, with a median of 19% among those. Ten of them were among the 32 in oxides, and two among the five in Ge.", "definitions": "Strain and stress are positive in tension. The conventional cell's a lies along x and its b in the plane of x and y, and tensors are listed as xx, yy, zz, yz, xz and xy. The elastic dipole is minus the formation energy's slope in the strain, with the atoms' chemical potentials fixed. The relaxation volume is that energy's slope in the pressure, where 1 Å³ is 6.24 meV/GPa. It's the crystal's change of volume at a fixed number of sites. An atom's listed neighbours are only its nearest, and may leave out bonds that are over about a tenth longer. This ordered cell's [1 0 0] is zinc blende's [1 1 0]. A charged defect's values depend on where its electrons go, and have the Fermi level tied to the valence band's top unless they name the conduction band. Where a strain splits either edge, dipoles and slopes take its mean. The barrier is the saddle's energy over the lowest form's, which needn't lie beside it, and leaves out the defect's formation. The migration dipole is the saddle's less the mean over the lowest form's orientations, and a positive migration volume means that pressure raises the barrier. Under biaxial strain the crystal is a film on the named plane with a free face, and under uniaxial stress a bar along the named direction with free sides, both by linear elasticity. Slopes are for the printed orientation under each equivalent plane or direction. The series takes at each sign the one that lowers the energy most, as if the defect could turn, and does so for the form and the saddle separately, so it gives the easiest copy of this hop, which needn't be enough for long-range travel. The barrier's slopes hold only while a strain splits the lowest form's orientations by less than kT.", "notes": ["Another form lay within 0.15 eV of the lowest, and could fall below it under strain.", "Another path's top lay within 0.15 eV of this saddle, and could come lower under strain.", "This charge needn't be the stable one at a given Fermi level.", "Without strain, one such path runs only within one plane, or any equivalent one, and the search found none as low that spreads further.", "The series has no value for the saddle at a biaxial strain of -2%, since the search left this saddle."], "host_crystal": {"space_group": "P-4m2", "a_b_c_Å": {"r²SCAN": [4.153, 4.153, 5.922], "HSE06": [4.16, 4.16, 5.926], "PBEsol": [4.144, 4.144, 5.903]}, "volume_per_atom_Å3": {"r²SCAN": 25.54, "HSE06": 25.64, "PBEsol": 25.35}, "bulk_modulus_GPa": {"r²SCAN": 64, "HSE06": 64, "PBEsol": 61}, "elastic_constants_in_r²SCAN_GPa": {"C11": 118, "C12": 25, "C13": 48, "C33": 99, "C44": 46, "C66": 24}, "band_gap_eV": {"r²SCAN": 0.3, "HSE06": 0.61}, "gap_under_pressure_meV_per_GPa": {"r²SCAN": 96.0, "HSE06": 103.9}}, "lowest_form": {"charge": 2, "net_spin_μB": 0, "structure_in_r²SCAN": {"point_group_within_0.04_Å": "-42m", "in_words": "One Ge lies between the sites, with 4 As at 2.55 to 2.56 Å.", "nearest_atoms_Å": ["Ge 0.00 0.00 0.00", "As 0.00 -2.13 -1.40", "As 0.00 2.13 -1.40", "As -2.13 0.00 1.40", "As 2.13 0.00 1.40"]}, "Bader_charges_and_volumes_in_r²SCAN": "Ge +0.45 e and 17.6 Å³; the perfect host's As -0.80 e and 30.9 Å³; the perfect host's Ga +0.78 e and 17.3 Å³; the perfect host's In +0.83 e and 22.9 Å³", "elastic_dipole_eV": {"r²SCAN": [13.6, 13.6, 9.1, 0.0, 0.0, 0.0], "HSE06": [13.3, 13.3, 8.9, 0.0, 0.0, 0.0]}, "relaxation_volume_Å3": {"r²SCAN": 30.5, "HSE06": 29.9}, "relaxation_volume_with_the_Fermi_level_at_the_conduction_band_Å3": {"r²SCAN": 61.3, "HSE06": 63.1}}, "saddle": {"charge": 2, "net_spin_μB": 0, "structure_in_r²SCAN": {"point_group_within_0.04_Å": "1", "in_words": "One Ge lies between the sites, with 1 As at 2.26 Å, 1 Ga at 2.50 Å and 1 In at 2.81 Å. One As has 1 Ge at 2.26 Å, 1 Ga at 2.52 Å, 1 In at 2.70 Å and 1 In at 2.87 Å, and lies 1.14 Å from a site of As, which in the perfect crystal has 4 neighbours at a mean 2.55 Å. The host's other largest moves are Ga by 0.79 Å, In by 0.43 Å, Ga by 0.40 Å and As by 0.33 Å.", "nearest_atoms_Å": ["As -0.35 -1.03 0.28", "Ge 0.35 1.03 -0.28", "Ga -0.30 2.74 -1.99", "Ga -0.30 -2.50 -1.78", "In -2.57 -0.08 1.49", "In 2.04 -0.18 1.62", "As -0.33 4.44 -0.27"]}, "Bader_charges_and_volumes_in_r²SCAN": "Ge +0.20 e and 25.4 Å³; As -0.65 e and 29.1 Å³", "elastic_dipole_eV": {"r²SCAN": [9.4, 22.0, 8.3, -2.6, -0.6, -0.1], "HSE06": [9.2, 21.6, 8.2, -2.9, -0.8, -0.1]}, "relaxation_volume_Å3": {"r²SCAN": 33.6, "HSE06": 32.9}, "relaxation_volume_with_the_Fermi_level_at_the_conduction_band_Å3": {"r²SCAN": 64.3, "HSE06": 66.2}}, "hop": {"largest_moves_between_its_ends": "Ge by (-2.1, -1.5, -0.1) Å and As by (0.0, -1.4, 0.9) Å", "barrier_eV": {"r²SCAN": 1.03, "HSE06": 1.17, "PBEsol": 1.15}, "migration_dipole_eV": {"r²SCAN": [-4.2, 8.5, -0.8, -2.6, -0.6, -0.1], "HSE06": [-4.2, 8.3, -0.6, -2.9, -0.8, -0.1], "PBEsol": [-4.0, 6.3, -1.0, -2.4, -0.4, -0.2]}, "migration_volume_Å3": {"r²SCAN": 3.1, "HSE06": 3.0, "PBEsol": 1.2}, "slopes_of_the_barrier": {"meV_per_%_of_biaxial_strain": {"(0 0 1)": {"r²SCAN": -51, "HSE06": -47, "PBEsol": -32}}, "meV_per_%_of_strain_under_uniaxial_stress": {"[1 0 0]": {"r²SCAN": 39, "HSE06": 40, "PBEsol": 41}, "[0 1 0]": {"r²SCAN": -89, "HSE06": -87, "PBEsol": -70}}}, "classical_rates_with_an_assumed_prefactor_of_1e13_per_s": {"at_400_°C": {"log10_of_hops_per_s": {"r²SCAN": 5.3, "HSE06": 4.3, "PBEsol": 4.4}, "factor_at_1_GPa_of_pressure": {"r²SCAN": 0.72, "HSE06": 0.72, "PBEsol": 0.88}, "range_of_the_methods_in_decades": 1.1}}}, "agreement_of_the_methods": "Each of the defect's volumes and slopes has 2 to 3 methods. Of the 8 that aren't close to zero, they agree on every sign, and their range is a median 4% of the largest size.", "series_in_r²SCAN": {"hydrostatic_pressure": {"volume_change_%": [-1.5, 0.0, 1.5], "pressure_GPa": [1.0, 0.0, -0.92], "lowest_form": {"mean_distance_from_Ge_to_its_4_nearest_As_Å": [2.547, 2.555, 2.562]}, "saddle": {"mean_distance_from_Ge_to_its_1_nearest_As_Å": [2.259, 2.259, 2.259]}, "barrier_eV": [1.043, 1.026, 1.007]}, "biaxial_strain_on_(0 0 1)": {"strain_%": [-2.0, -1.0, 0.0, 1.0, 2.0], "stress_GPa": [-2.09, -1.0, 0.0, 0.94, 1.8], "volume_change_per_unit_strain": 1.04, "lowest_form": {"mean_distance_from_Ge_to_its_4_nearest_As_Å": [2.544, 2.549, 2.555, 2.56, 2.564]}, "saddle": {"mean_distance_from_Ge_to_its_1_nearest_As_Å": [null, 2.26, 2.259, 2.262, 2.267]}, "barrier_eV": [null, 1.068, 1.026, 0.971, 0.91]}, "uniaxial_stress_along_[1 0 0]_unless_another_is_named": {"strain_%": [-1.0, 0.0, 1.0], "stress_GPa": [-0.98, 0.0, 0.93], "volume_change_per_unit_strain": 0.51, "lowest_form": {"mean_distance_from_Ge_to_its_4_nearest_As_Å": [2.552, 2.555, 2.557]}, "saddle": {"direction": ["[1 0 0]", null, "[0 1 0]"], "mean_distance_from_Ge_to_its_1_nearest_As_Å": [2.259, 2.259, 2.259]}, "barrier_eV": [0.985, 1.026, 0.935]}}, "run_times": ["r²SCAN relaxation and search for lower states of the perfect supercell, in the DFT code (256 atoms): 312 s on 32 vCPUs (AMD EPYC).", "r²SCAN relaxation and search for lower states, in the DFT code (257 atoms): 465 s on 32 vCPUs (Intel Xeon).", "r²SCAN relaxations and searches for lower states under strain of the perfect supercell, in the DFT code, 4 runs (256 atoms): 576 to 941 s each on 32 vCPUs (AMD EPYC).", "r²SCAN relaxations and searches for lower states under strain, in the DFT code (257 atoms): 4,224 s on 32 vCPUs (Intel Xeon).", "r²SCAN saddle search and search for lower states, in the DFT code (257 atoms): 1,490 s on 32 vCPUs (AMD EPYC).", "r²SCAN saddle searches and searches for lower states under strain, in the DFT code (257 atoms): 7,868 s on 32 vCPUs (AMD EPYC).", "HSE06 relaxation and search for lower states of the perfect supercell, in the DFT code (256 atoms): 104 s on one H200.", "HSE06 relaxation and search for lower states, in the DFT code (257 atoms): 99 s on one H200.", "HSE06 saddle search and search for lower states, in the DFT code (257 atoms): 132 s on one H200.", "PBEsol relaxation and search for lower states of the perfect supercell, in the DFT code (256 atoms): 207 s on 32 vCPUs (AMD EPYC).", "PBEsol relaxation and search for lower states, in the DFT code (257 atoms): 319 s on 32 vCPUs (AMD EPYC).", "PBEsol saddle search and search for lower states, in the DFT code (257 atoms): 591 s on 32 vCPUs (AMD EPYC)."]}